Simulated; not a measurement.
{"formula": "V2(PO4)3", "space_group": "P2_1/c", "property": "orbital make-up of the electronic states", "method": {"name": "r²SCAN+U (U = 1 eV on V), with Löwdin's projections of the states", "program": "our DFT code", "known_error": "In our tests on eleven compounds of Cr to Ni, VASP's U, which acts on other orbitals than our DFT code's, gave the d states 1 to 9 points more of the valence edge, in one made the lowest empty state another band's, and moved the d states' centre up by up to 0.4 eV and the anion's p down by up to 0.6 in the five where those were compared, while another choice of orbitals often changes a share by 10 to 60% of itself."}, "notes": ["Our DFT code projects the states on free atoms' orbitals, made orthogonal by Löwdin's method, and our own script averages over energy, so counts and shares are approximate.", "A shell's centre is the mean energy of the middle 80% of its filled states, over all its element's atoms, and its marks are the means around their 10% and 90% points. Its count includes its share of the bonds, so a formally empty shell has one too.", "What a shell has below the lowest energy that is counted, as in the 2s bands of N, O and F, is left out, so its count can be short.", "Energies are from the valence-band top, and states are counted down to −12 eV. A shell may have gaps between its marks, so its centre is a mean and needn't be a level. Weight in a distant band can pull a mark far out, and the centre too.", "The U lowers the filled states of the shell that it acts on and raises the empty ones, so these figures depend on its size.", "The shares of the highest filled and the lowest empty state are means over any states that are degenerate with them. Those within 0.3 eV can differ, since a flatter band nearby can outweigh that state.", "The rest of the states lies in shells that aren't named, such as most elements' outer s, or in no orbital, as between the atoms. Most metals' empty p shells aren't projected on, so their neighbours' counts and shares take in part of that weight.", "The remaining notes are on the crystal's structure and ground state.", "r²SCAN+U can choose the wrong magnetic order, or give one to a crystal that really has none.", "A U can give moments to a compound with one d electron that really has none, as it does the metal SrVO₃, and VO₂, whose ions really pair."], "caution": "The crystal's structure or ground state is in some doubt; see the notes after the results.", "structure": {"cell": {"a": 8.287, "b": 8.469, "c": 14.202, "beta": 125}, "sites": [["V", "4e", 0.1286, 0.0311, 0.379], ["V", "4e", 0.3704, 0.0296, 0.1162], ["P", "4e", 0.0298, 0.6174, 0.6414], ["P", "4e", 0.2501, 0.1189, 0.6438], ["P", "4e", 0.4618, 0.7486, 0.9926], ["O", "4e", 0.0198, 0.7151, 0.1804], ["O", "4e", 0.0977, 0.5059, 0.7447], ["O", "4e", 0.0959, 0.0824, 0.6691], ["O", "4e", 0.1768, 0.0684, 0.9552], ["O", "4e", 0.1611, 0.0757, 0.5188], ["O", "4e", 0.1786, 0.61, 0.6123], ["O", "4e", 0.2714, 0.6546, 0.9428], ["O", "4e", 0.2846, 0.2014, 0.1592], ["O", "4e", 0.361, 0.1377, 0.4339], ["O", "4e", 0.4364, 0.0252, 0.7237], ["O", "4e", 0.4728, 0.6307, 0.5764], ["O", "4e", 0.4598, 0.6796, 0.394]], "relaxed_in": "r²SCAN+U (U = 1 eV on V)", "starting_structure": "a calculated one from the Materials Project"}, "values": {"filled_shells": {"V 3d": {"electrons_per_atom": 2.8, "centre_eV": -4.69, "lower_mark_eV": -8.4, "upper_mark_eV": -0.9}, "P 3p": {"electrons_per_atom": 1.0, "centre_eV": -6.29, "lower_mark_eV": -7.7, "upper_mark_eV": -3.2}, "O 2p": {"electrons_per_atom": 4.9, "centre_eV": -4.07, "lower_mark_eV": -7.8, "upper_mark_eV": -1.6}}, "shares_within_0.3_eV_of_the_valence_band_top_percent": {"V 3d": 62, "O 2p": 34, "P 3p": 2, "the rest": 3}, "shares_within_0.3_eV_of_the_conduction_band_bottom_percent": {"V 3d": 73, "O 2p": 22, "P 3p": 2, "the rest": 3}, "shares_of_the_highest_filled_state_percent": {"V 3d": 57, "O 2p": 40, "P 3p": 1, "the rest": 3}, "shares_of_the_lowest_empty_state_percent": {"V 3d": 75, "O 2p": 19, "P 3p": 3, "the rest": 3}, "other_spins_edge_below_the_valence_band_top_eV": 1.07, "other_spins_edge_above_the_conduction_band_bottom_eV": 0.1, "top_and_bottom_have_opposite_spins": false}, "ground_state": {"method": "r²SCAN+U", "program": "our DFT code", "energy_above_hull_meV_per_atom": 27, "magnetic_order": "ferromagnetic", "kind_of_order_is_decided_in_this_method": false}, "notes_on_the_results": {"notes": ["The remaining notes are on the crystal's structure and ground state.", "The magnetic order is undecided, since the lowest states are too close to rank with confidence.", "The gap depends on the order: in r²SCAN+U and on the same k-points, another state, with opposed spins and no net moment, has a gap that is 0.10 eV wider.", "The electrons with a U may settle in several states, and this is the lowest that a search found in this cell."]}, "run_times": {"this_property": ["Our DFT code, r²SCAN+U single point with density of states (68 atoms, 48 k-points, 245-point k-mesh for the density of states, spin-polarised): 10 min on 16 vCPUs (AMD EPYC)."]}}